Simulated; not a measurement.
{"formula": "CoTa2O6", "space_group": "P4_2/mnm", "property": "the electronic and static permittivities, Born charges and optical vibrations at Γ", "method": {"name": "the dielectric response, starting from the crystal as relaxed in PBEsol", "program": "our DFT code", "as_run": ["Our DFT code calculated the response to a field and the vibrations at Γ by perturbation theory in PBEsol, for the relaxed crystal, in its magnetic order and averaged over that order's domains."], "in_general": "Perturbation theory gives the electronic permittivity and, except in most magnets, the Born charges. Where it can't take the ground state's functional, another stands in. Harmonic vibrations give the ions' part. Against measurements, r²SCAN's electronic permittivity was typically 5% off (HSE06's 2%), at worst 31% high or 66% low, and the top frequency 3%. Across 120 crystals, r²SCAN's static permittivity was typically 4% off below 20, and 21% above. Our DFT code gives the electrons' response and force constants. A repeat uses VASP. Our own scripts take slopes where runs give only forces or Berry phases, impose symmetry and sum rules, find the modes, and apply Gonze and Lee's formulas.", "caveats": ["In our tests r²SCAN's ε∞ was 7% above measurement in GaAs, but 29% in Cu₂O, whose band edge has d states."]}, "notes": ["Our DFT code calculated the response to a field and the vibrations at Γ by perturbation theory in PBEsol, for the relaxed crystal, in its magnetic order and averaged over that order's domains."], "caution": "Some of these results are doubtful; see the notes after them.", "values": {"electronic_permittivity": null, "static_permittivity": null, "refractive_index": null, "birefringence": null, "lowest_optical_vibration_at_Γ_in_cm⁻¹": null, "highest_vibration_at_Γ_without_the_longitudinal_shift_in_cm⁻¹": null, "highest_vibration_at_Γ_with_the_longitudinal_shift_in_cm⁻¹": null}, "structure": {"cell": {"a": 4.75, "c": 8.996}, "sites": [["Co", "2a", 0, 0, 0], ["Ta", "4e", 0, 0, 0.3297], ["O", "4f", 0.3082, 0.3082, 0], ["O", "8j", 0.2951, 0.2951, 0.3269]], "relaxed_in": "PBEsol", "starting_structure": "a measured one from the Crystallography Open Database"}, "notes_on_the_results": {"notes": ["This tool's values are printed only as calculated, and are too unsure to count as results. In PBEsol the least direct gap is only 0.29 eV, which is under the limit that we set for relying on the response to a field.", "Electronic permittivity ε∞, with the ions held: 7.96 in the plane of a and b and 8.77 along c, with a mean of 8.23. Well below the gap and above the vibrations, the mean gives a refractive index of 2.868, and the birefringence is 0.141, with the higher index for a field along c. In PBEsol, whose gaps are usually too narrow, the least direct gap is only 0.29 eV, so the index and the figures that follow from it may be too large. In our tests r²SCAN's ε∞ was 7% above measurement in GaAs, but 29% in Cu₂O, whose band edge has d states.", "Born charges in e, as means over directions: Co +2.14 (principal values +1.59, +1.68 and +3.16), Ta +7.69 (principal values +6.45, +8.26 and +8.37), O1 −2.85 (principal values −3.98, −3.34 and −1.22), O2 −2.96 (principal values −5.30, −2.30 and −1.27).", "Static permittivity, with the ions free and the cell held: 36.0 in the plane of a and b and 37.3 along c, with a mean of 36.4. Of the 28.2 that the ions add to the mean, 13.1 comes from the vibration at 208 cm⁻¹ (kinetic energy 61% O and 32% Ta) and 8.28 from that at 278 cm⁻¹ (78% O and 12% Co). The lowest vibration that adds 0.1 or more is at 125 cm⁻¹ (58% Co and 36% Ta), and adds 0.87. The polar vibrations' mean frequency, weighted by what each adds and taken over inverse squares, is 233 cm⁻¹.", "Optical vibrations at Γ, without the longitudinal shift, run from 41 to 854 cm⁻¹, and number 51. The lowest one's kinetic energy is 98% Ta, and the highest one's 99% O. With the field that a long polar wave brings, the polar vibrations reach 838 cm⁻¹ at most, so the highest frequency is still the 854 of one that isn't polar."], "on_the_method": {"caveats": ["This tool's values are printed only as calculated, and are too unsure to count as results.", "In PBEsol, whose gaps are usually too narrow, the least direct gap is only 0.29 eV, so the index and the figures that follow from it may be too large."]}}, "run_times": {"this_calculation": ["Our DFT code, PBEsol DFPT Γ-point phonons, permittivity and Born charges with their ground state (36 atoms, 108 k-points, 192-point k-mesh for the field's response in a reduced basis, spin-polarised): 3.6 h on 32 vCPUs (Intel Xeon)."]}}